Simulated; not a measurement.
{"defect": "a vacancy of N", "place": "4.4 Å inside the electrode from interface 1", "stack": "amorphous HfO₂ between TaN(001) electrodes with 4.8 more O per nm²", "series": ["A vacancy of N, in a stack of amorphous HfO₂ between TaN(001) electrodes with 4.8 more O per nm², by its depth"], "model": "The clean cell has 313 atoms and an area of 126 Å², with sides of 11.2 and 11.2 Å. It repeats the electrode and the oxide with no vacuum, so it's a shorted capacitor with two interfaces, whose outer planes of metal are 19.8 Å apart. The electrode is 5 atomic planes of stoichiometric rock-salt TaN(001). It has r²SCAN's lattice. The oxide has 6 O atoms beyond its formula for each interface. So thin a glass lies partly in layers along the electrodes. The learned potential PET-MAD melted the oxide and cooled it over 19 ps to its bulk's density, with springs that kept the electrode whole and the layers from mixing. r²SCAN took the lowest of 3 such stacks, tried 14 local disturbances on it (none of the last round lowered it by over 0.06 eV), and relaxed its atoms and period. It is one model, and a real interface has many structures. A barrier comes from a straight line through the oxide's inner potentials, extended towards the metal, though in a glass they can bend. ", "method": "Plane-wave PAW DFT, with waves that fade out about a cutoff of 510 eV and end at 561, a shifted 2×2×1 k-mesh and 0.2 eV of Gaussian smearing, extrapolated to none. The meta-GGA r²SCAN relaxed all the atoms. The screened hybrid HSE06, the meta-GGA LAK and the GGA PBEsol are single points on its structures. Each functional's last run had a search for lower electronic states, and a free spin unless a note says otherwise. A hybrid gives the oxide the widest gap of these, and is the least suited to the metal. The learned potential PET-MAD relaxed 16 starts at this site. r²SCAN relaxed 1 of the resulting forms. Before r²SCAN's lowest form was chosen, another learned potential relaxed 64 distortions of the best so far, which gave no new form to try. The lattice is the clean stack's. Every formation energy includes r²SCAN's step to a 4×4×1 mesh, which is +0.12 eV. The oxide's band edges are its bulk's in the same functional, lined up by the potential at its inner atoms. A glass's lie in the tails of its bands. The cell is neutral, so any charge on the defect comes from the electrodes, whose Fermi level sets it. Every value is for this cell's 8.0 × 10¹³ defects per cm², with no correction to a lone defect. Inside the oxide that density favours smaller charges, lowers a positive defect's levels and raises a negative one's. No value has vibrations or temperature.", "known_errors": "Against 10 measured barriers for electrons, in stacks with stoichiometric interfaces, HSE06 was 1.34 eV off on average (42% of their size), mostly too low. That failed our check, as it did no better between like cases than predicting no change. Against 8 measured barriers for electrons, in stacks with oxidised interfaces, HSE06 was 0.80 eV off on average (25% of their size), mostly too low. That failed our check, as it did no better between like cases than predicting no change. A defect's shift of the barrier had the measured sign in 9 of 9 cases in HSE06, as a median over sites, though 7 of those medians were under 0.1 eV. No formation energy or size of a shift was checked. Where this model's barriers differ from a real gate's, a defect inside the oxide can take another charge there, and its energy differs by about its charge times that. In r²SCAN, doubling the cell's area (at one k-point) lowered the formation energies of charged defects inside the oxide by 0.07 to 0.21 eV in HfO₂ (four cases, averaging 3.5% of their mean size) and by 0.4 to 0.5 eV in SiO₂ (three, 23%). It moved two in amorphous Al₂O₃ by −0.1 and +0.7 eV, the second of which had rebuilt the small cell's glass, and two at an interface by up to 0.06 eV. A harder search, from other random starts, agreed within 0.02 eV in 22 of 23 sampled cases, and lowered one O vacancy in a glass by 1.4 eV (23%). Both used only PET-MAD. Further starts from another learned potential lowered 5 of 50 cases by over 0.1 eV, by a median of 0.4 eV (19%) and up to 4.8, and the method says whether this case had those. No search annealed, so a lower form can still be missed, above all in a glass.", "conventions": "A formation energy exchanges atoms with N₂ molecules. Edges and peaks count from the Fermi level, and the near atoms' places from the defect, with z rising through the oxide from interface 1 to 2. The barrier runs from the Fermi level to the oxide's conduction edge. The bands' shift fades towards a far electrode because the two are shorted. The barrier's shift follows that of the bands back to the nearer interface, and a positive one raises the electrode's effective work function.", "the_site_in_the_clean_stack_in_r²SCAN": [{"atom": "N68", "bonds_angstrom": ["Ta 2.14", "Ta 2.18", "Ta 2.20", "Ta 2.22", "Ta 2.25", "Ta 2.28"], "bader_charge": -1.85}], "formation_energy_eV": {"HSE06": 0.57, "LAK": 0.23, "r²SCAN": 0.76, "PBEsol": 1.19}, "electron_barrier_of_the_clean_interface_eV": {"HSE06": 1.71, "LAK": 1.32, "r²SCAN": 1.32, "PBEsol": 1.1}, "shift_of_that_barrier_eV": {"HSE06": -0.02, "LAK": -0.02, "r²SCAN": -0.02, "PBEsol": -0.02}, "agreement_of_the_functionals": {"formation_energy": "the same sign in all, with a spread of 0.96 eV, or 140% of its mean size", "shift_of_the_barrier": "within 0.02 eV of zero in all, with a spread of 0.00 eV"}, "relaxed_structure": {"r²SCAN": {"bonds_angstrom": {"Ta76": {"N98": 2.21, "N69": 2.22, "N46": 2.22, "N75": 2.25, "N56": 2.25}, "Ta71": {"N89": 2.17, "N37": 2.2, "N60": 2.24, "N53": 2.27, "N59": 2.27, "Ta58": 2.85}, "Ta72": {"N90": 2.17, "N60": 2.21, "N38": 2.21, "N69": 2.25, "N61": 2.31}, "Ta100": {"N90": 2.21, "N80": 2.22, "N89": 2.24, "N98": 2.26, "N120": 2.35}, "Ta58": {"N80": 2.17, "N55": 2.23, "N56": 2.27, "N53": 2.28, "N28": 2.3, "Ta71": 2.85}, "Ta48": {"N46": 2.19, "N28": 2.24, "N38": 2.26, "N37": 2.27, "N16": 2.31}}, "distances_across_the_vacancy_angstrom": {"Ta58–Ta48": {"now": 2.88, "clean": 2.85}, "Ta71–Ta58": {"now": 2.85, "clean": 2.86}, "Ta76–Ta48": {"now": 2.86, "clean": 2.93}, "Ta71–Ta48": {"now": 2.89, "clean": 2.96}, "Ta76–Ta58": {"now": 2.85, "clean": 3.0}, "Ta72–Ta100": {"now": 2.86, "clean": 3.2}}, "largest_move_of_a_host_atom_angstrom": {"within 5 Å": 0.36, "beyond": 0.18}, "near_atoms_angstrom": {"Ta72": [-0.27, 1.89, -0.14], "Ta76": [-1.85, -0.5, -0.15], "Ta100": [0.1, -0.07, 1.92], "Ta71": [2.1, 0.27, -0.13], "Ta58": [0.52, -2.1, -0.12], "Ta48": [0.12, -0.15, -2.2], "N90": [-0.17, 2.12, 2.02], "N69": [-2.5, 1.62, -0.06], "N98": [-2.11, -0.56, 2.04], "N80": [0.51, -2.24, 2.04], "N89": [2.32, 0.2, 2.02], "N60": [1.85, 2.49, -0.24], "N38": [-0.32, 2.06, -2.34], "N46": [-2.06, -0.37, -2.36], "N56": [-1.66, -2.74, -0.03], "N37": [2.36, 0.18, -2.32], "N53": [2.78, -1.89, -0.17], "N28": [0.5, -2.35, -2.42], "N75": [-4.05, -0.95, -0.3], "N61": [-0.72, 4.15, 0.07], "N120": [0.16, -0.09, 4.26], "N55": [0.91, -4.29, 0.07], "N59": [4.33, 0.65, -0.26], "N16": [0.09, -0.24, -4.52]}}}, "electrons": {"HSE06": {"oxide_edges_nearest_the_defect_in_the_clean_stack_eV": {"valence": -3.84, "conduction": 1.71}, "bader_charges": {"Ta76": 1.53, "Ta71": 1.51, "Ta72": 1.56, "Ta100": 1.43, "Ta58": 1.4, "Ta48": 1.42}, "their_changes_from_the_clean_stack": {"Ta76": -0.5, "Ta71": -0.53, "Ta72": -0.53, "Ta100": -0.37, "Ta58": -0.26, "Ta48": -0.32}, "spin_on_the_near_atoms_muB": 0.0, "shift_of_the_oxide's_bands_eV_by_distance_from_that_interface": {"4 Å": -0.02, "7 Å": -0.02, "10 Å": -0.02, "13 Å": -0.02, "16 Å": -0.02}}, "LAK": {"oxide_edges_nearest_the_defect_in_the_clean_stack_eV": {"valence": -3.26, "conduction": 1.32}, "bader_charges": {"Ta76": 1.57, "Ta71": 1.55, "Ta72": 1.61, "Ta100": 1.49, "Ta58": 1.45, "Ta48": 1.48}, "their_changes_from_the_clean_stack": {"Ta76": -0.52, "Ta71": -0.56, "Ta72": -0.56, "Ta100": -0.37, "Ta58": -0.28, "Ta48": -0.34}, "spin_on_the_near_atoms_muB": 0.0, "shift_of_the_oxide's_bands_eV_by_distance_from_that_interface": {"4 Å": -0.02, "7 Å": -0.02, "10 Å": -0.02, "13 Å": -0.02, "16 Å": -0.02}}, "r²SCAN": {"oxide_edges_nearest_the_defect_in_the_clean_stack_eV": {"valence": -3.12, "conduction": 1.32}, "bader_charges": {"Ta76": 1.51, "Ta71": 1.49, "Ta72": 1.54, "Ta100": 1.42, "Ta58": 1.38, "Ta48": 1.41}, "their_changes_from_the_clean_stack": {"Ta76": -0.49, "Ta71": -0.52, "Ta72": -0.52, "Ta100": -0.37, "Ta58": -0.27, "Ta48": -0.31}, "spin_on_the_near_atoms_muB": 0.0, "shift_of_the_oxide's_bands_eV_by_distance_from_that_interface": {"4 Å": -0.02, "7 Å": -0.02, "10 Å": -0.02, "13 Å": -0.02, "16 Å": -0.02}}, "PBEsol": {"oxide_edges_nearest_the_defect_in_the_clean_stack_eV": {"valence": -2.79, "conduction": 1.1}, "bader_charges": {"Ta76": 1.43, "Ta71": 1.42, "Ta72": 1.46, "Ta100": 1.34, "Ta58": 1.31, "Ta48": 1.34}, "their_changes_from_the_clean_stack": {"Ta76": -0.46, "Ta71": -0.48, "Ta72": -0.48, "Ta100": -0.35, "Ta58": -0.26, "Ta48": -0.3}, "spin_on_the_near_atoms_muB": 0.0, "shift_of_the_oxide's_bands_eV_by_distance_from_that_interface": {"4 Å": -0.02, "7 Å": -0.02, "10 Å": -0.02, "13 Å": -0.02, "16 Å": -0.02}}}, "run_times": ["search of the defect's forms with the learned potential PET-MAD (312 atoms): 271 s on 16 vCPUs (AMD EPYC).", "relaxation with r²SCAN, 2 runs (312 to 313 atoms): 172 to 793 s each on 32 vCPUs (AMD EPYC, Intel Xeon).", "single point with r²SCAN, 4 runs (312 to 313 atoms): 462 to 1,888 s each on 32 vCPUs (AMD EPYC).", "relaxations with a learned potential, and not DFT (312 atoms): 14 s on one shared H100.", "single point with HSE06, 2 runs (312 to 313 atoms): 318 to 402 s each on one H200.", "single point with LAK, 2 runs (312 to 313 atoms): 1,444 to 2,626 s each on 32 vCPUs (AMD EPYC, Intel Xeon).", "single point with PBEsol, 2 runs (312 to 313 atoms): 758 to 1,374 s each on 32 vCPUs (AMD EPYC)."]}